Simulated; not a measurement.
{"formula": "Zr6Co2In", "space_group": "Immm", "property": "Bader charges", "method": {"name": "r²SCAN, with Bader's analysis of the density", "program": "our DFT code", "known_error": "In our tests on over 100 crystals, our DFT code's and VASP's mean charges of an element differed by 0.01 e in the median, and by about 0.3 e at most, in perchlorates, where our DFT code's match a calculation with all the electrons."}, "notes": ["Sites are numbered by element in the order of the structure's list, and are given only where an element's atoms differ by 0.05 e or more.", "A Bader charge is not an oxidation state: in a salt it's usually smaller, and in an alloy it also counts how the atoms share the space.", "Our own script averages the atoms' charges, and gives any maximum of the density on a bond between two like atoms of a non-metal or metalloid to those atoms.", "Electrons between the atoms, as in an electride, count as an atom's unless the density has a maximum there.", "The remaining notes are on the crystal's structure and ground state.", "r²SCAN puts the magnetic metals Cr, Fe and Co too low in energy beside many of their compounds, so one that has been made can seem unstable, most of all where that element is among its competing phases.", "r²SCAN can give a metal moments that are too large, or that the real one lacks, and can choose the wrong order."], "values": {"mean_charges_e": {"Zr": 0.93, "Co": -1.97, "In": -1.63}, "charges_of_unlike_sites_e": {"Zr1": 0.72, "Zr2": 0.97, "Zr3": 1.09, "Co1": -1.8, "Co2": -2.14, "In1": -1.75, "In2": -1.5}, "mean_basin_volumes_Å3": {"Zr": 18.7, "Co": 20.6, "In": 29.6}}, "structure": {"cell": {"a": 8.554, "b": 8.73, "c": 9.811}, "sites": [["Zr", "8l", 0, 0.2921, 0.2347], ["Zr", "8m", 0.1923, 0, 0.1742], ["Zr", "8n", 0.3018, 0.316, 0], ["Co", "4g", 0, 0.1526, 0], ["Co", "4i", 0, 0, 0.3718], ["In", "2b", 0, 0.5, 0.5], ["In", "2d", 0.5, 0, 0.5]], "relaxed_in": "r²SCAN", "starting_structure": "a calculated one from the Alexandria database"}, "ground_state": {"method": "r²SCAN", "program": "our DFT code", "energy_above_hull_meV_per_atom": 104, "magnetic_order": "antiferromagnetic"}, "run_times": {"this_property": ["Our DFT code, r²SCAN single point with Bader charges (18 atoms, 256 k-points, spin-polarised): 3.2 min on 16 vCPUs (AMD EPYC)."]}}